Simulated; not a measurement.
{"formula": "Y4CoGe8", "space_group": "Pmm2", "property": "electric field gradients and quadrupole couplings", "method": {"name": "r²SCAN", "program": "dft", "known_error": "In our tests on 74 crystals, none a known magnet or with a U, 83 quadrupole couplings lay typically 10% from the measured ones, but small ones can be far off, and in four salts with nearly degenerate d orbitals Fe's Mössbauer splittings were mostly 1.6 to 3 times too large."}, "notes": ["The gradients are for atoms at rest. Vzz is the tensor's principal value of largest size. A coupling is the size of eQVzz/h, for the isotope's tabulated quadrupole moment Q (Stone, IAEA, INDC(NDS)-0833, 2021). A site's number counts its element's sites in the structure's order.", "The gradients are those of the magnetic state, whose order, uneven filling of the orbitals or slight distortion can give a site a gradient or an asymmetry that the structure's symmetry forbids. Where it makes a site's atoms differ, the largest is given. An NQR line leaves out the hyperfine field of that order, which would split it.", "The remaining notes are on the crystal's structure and ground state.", "r²SCAN puts the magnetic metals Cr, Fe and Co too low in energy beside many of their compounds, so one that has been made can seem unstable, most of all where that element is among its competing phases."], "caution": "Some of these results are doubtful; see the notes after them.", "structure": {"cell": {"a": 3.967, "b": 4.08, "c": 16.257}, "sites": [["Y", "1a", 0, 0, 0], ["Y", "1b", 0, 0.5, 0.5001], ["Y", "1c", 0.5, 0, 0.2109], ["Y", "1d", 0.5, 0.5, 0.7126], ["Co", "1a", 0, 0, 0.7951], ["Ge", "1a", 0, 0, 0.3595], ["Ge", "1a", 0, 0, 0.6539], ["Ge", "1b", 0, 0.5, 0.1553], ["Ge", "1b", 0, 0.5, 0.8643], ["Ge", "1c", 0.5, 0, 0.5561], ["Ge", "1c", 0.5, 0, 0.8632], ["Ge", "1d", 0.5, 0.5, 0.0559], ["Ge", "1d", 0.5, 0.5, 0.3522]], "relaxed_in": "r²SCAN", "starting_structure": "a calculated one from the Alexandria database"}, "values": {"sites": {"Y1": {"Vzz_1e21_V_per_m2": -2.4, "asymmetry": 0.43}, "Y2": {"Vzz_1e21_V_per_m2": -1.28, "asymmetry": 0.35}, "Y3": {"Vzz_1e21_V_per_m2": -1.38, "asymmetry": 0.33}, "Y4": {"Vzz_1e21_V_per_m2": 2.24, "asymmetry": 0.71}, "Co": {"Vzz_1e21_V_per_m2": 1.52, "asymmetry": 0.17, "Vzz_axis": "along b", "isotope": "59Co", "quadrupole_coupling_size_MHz": 15.4, "highest_NQR_line_MHz": 3.3}, "Ge1": {"Vzz_1e21_V_per_m2": -15.9, "asymmetry": 0.08, "isotope": "73Ge", "quadrupole_coupling_size_MHz": 75.6, "highest_NQR_line_MHz": 12.6}, "Ge2": {"Vzz_1e21_V_per_m2": 4.25, "asymmetry": 0.63, "isotope": "73Ge", "quadrupole_coupling_size_MHz": 20.2, "highest_NQR_line_MHz": 3.25}, "Ge3": {"Vzz_1e21_V_per_m2": -10.3, "asymmetry": 0.59, "isotope": "73Ge", "quadrupole_coupling_size_MHz": 48.8, "highest_NQR_line_MHz": 7.9}, "Ge4": {"Vzz_1e21_V_per_m2": 17.7, "asymmetry": 0.52, "isotope": "73Ge", "quadrupole_coupling_size_MHz": 83.8, "highest_NQR_line_MHz": 13.7}, "Ge5": {"Vzz_1e21_V_per_m2": -10.6, "asymmetry": 0.09, "isotope": "73Ge", "quadrupole_coupling_size_MHz": 50.4, "highest_NQR_line_MHz": 8.4}, "Ge6": {"Vzz_1e21_V_per_m2": 20.2, "asymmetry": 0.21, "isotope": "73Ge", "quadrupole_coupling_size_MHz": 95.8, "highest_NQR_line_MHz": 15.9}, "Ge7": {"Vzz_1e21_V_per_m2": -9.58, "asymmetry": 0.8, "isotope": "73Ge", "quadrupole_coupling_size_MHz": 45.4, "highest_NQR_line_MHz": 7.16}, "Ge8": {"Vzz_1e21_V_per_m2": -17.6, "asymmetry": 0.07, "isotope": "73Ge", "quadrupole_coupling_size_MHz": 83.6, "highest_NQR_line_MHz": 13.9}}}, "ground_state": {"method": "r²SCAN", "program": "dft", "energy_above_hull_meV_per_atom": 33, "magnetic_order": "antiferromagnetic", "kind_of_order_is_decided_in_this_method": false}, "notes_on_the_results": {"notes": ["At Co, a coarser mesh of k-points changes the gradient by 8%.", "By Löwdin's projections, Co's d orbitals hold 8.02 electrons, and dxy + dx²−y² − (dxz + dyz)/2 − dz² is +0.06, with z along the axis of Vzz. These counts move charge from anions to cations, so they compare only between sites with like neighbours, and to about 0.03 electron. A positive imbalance makes Vzz more positive, but uneven p orbitals, which aren't counted, often outweigh it.", "At Y1, Y2, Y3, Y4, Ge1, Ge2, Ge3, Ge4, Ge5, Ge6, Ge7 and Ge8, a coarser mesh of k-points may change the gradient by up to a quarter, or by 0.04 × 10²¹ V/m² where it is small.", "Where the asymmetry is near 1, Vzz's sign and axis say little.", "The remaining notes are on the crystal's structure and ground state.", "The magnetic order is undecided, since the lowest states are too close to rank with confidence. Only some starts reach its moments, and DFT often gives such a metal moments that the real one lacks, so this one's may not be real."]}, "run_times": {"this_property": ["r²SCAN single point with electric field gradients, 2 runs (26 atoms, spin-polarised): 87 s (96 k-points) and 2.5 min (200 k-points) on 16 vCPUs (AMD EPYC).", "r²SCAN single point (26 atoms, 180 k-points, spin-polarised): 2.3 min on 16 vCPUs (AMD EPYC).", "Together these used 1.7 vCPU-hours."]}}